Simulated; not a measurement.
{"formula": "BeP2", "space_group": "C2/c", "property": "surface energy and band edges", "of": {"face": "(0 0 1)", "termination": "BeP, with 2 P at 1.29 Å beneath it as cut"}, "method": {"name": "r²SCAN on a slab, with HSE06 for the band edges that are marked so", "program": "dft", "known_error": "In our tests on ten faces, ionisation energies were on average 0.4 eV off in HSE06 and 0.8 in r²SCAN, and up to 1.1 and 1.7 too low (MgO), and seven faces' affinities 0.3 and 0.4 eV off on average, and up to 0.9 and 1.2; the surface energy is untested."}, "notes": ["The band edges are the crystal's own, and leave out the face's states in the gap.", "The cut breaks 15.9 Be–P (2.12 to 2.14 Å) bonds per nm², for the two new faces together.", "The slab is bare and stoichiometric. A learned potential (PET-OMat) chose its cut and starting positions, from which r²SCAN relaxed it, with its middle held. A reconstruction may have been missed."], "values": {"surface_energy_J_per_m2": 1.53, "ionisation_energy_eV": 4.97, "electron_affinity_eV": 3.92, "ionisation_energy_hse06_eV": 5.29, "electron_affinity_hse06_eV": 3.74, "gap_at_face_eV": 0.64, "filled_surface_states_above_valence_top_eV": 0.41, "tensile_surface_stress_averaged_over_directions_N_per_m": 0.9, "outer_atoms_move_out_from_slab_middle_A": {"P": 0.03, "Be": -0.3}}, "structure": {"cell": {"a": 10.04, "b": 10.04, "c": 7.923, "beta": 108.42}, "sites": [["Be", "8f", 0.0835, 0.1865, 0.0766], ["Be", "8f", 0.1703, 0.4394, 0.4268], ["P", "4e", 0, 0.0669, 0.25], ["P", "4e", 0, 0.5578, 0.25], ["P", "8f", 0.0807, 0.312, 0.5796], ["P", "8f", 0.166, 0.064, 0.9159], ["P", "8f", 0.2463, 0.3122, 0.2531]], "relaxed_in": "r²SCAN", "starting_structure": "a calculated one from the Materials Project", "slab": {"atoms": 72, "thickness_A": 22.6, "surface_cell": {"a": 7.1, "b": 7.1, "gamma": 90.0}}}, "ground_state": {"method": "r²SCAN", "program": "dft", "energy_above_hull_meV_per_atom": 0, "magnetic_order": "none"}, "notes_on_the_results": {"notes": ["Relaxing forms new Be–Be bonds of 2.07 Å.", "The remaining notes are on the crystal's structure and ground state.", "At its size, the gap in r²SCAN is typically 20 to 40% too narrow, by our tests, and can be under half the real one."]}, "run_times": {"this_property": ["The learned potential PET-OMat, first guess at the structure, which DFT may not use (24 atoms): 10 s on 4 vCPUs (Intel Xeon).", "The learned potential PET-OMat, screening and relaxations of candidate slabs, 4 runs: from 59 s (at most 200 atoms, 2 faces) to 7.1 min (at most 128 atoms, 13 faces) on 16 vCPUs, summing to 11 min.", "r²SCAN relaxation in a fixed cell, 6 runs (cell with vacuum): from 63 s (48 atoms, 6 k-points, 4 steps) to 3.8 min (72 atoms, 6 k-points, 4 steps) on 16 vCPUs (Intel Xeon), summing to 12 min.", "r²SCAN single point, 11 runs: from 4 s (24 atoms, 80 k-points) to 74 s (72 atoms, 16 k-points, cell with vacuum) on 16 vCPUs, summing to 5.6 min.", "r²SCAN single point (24 atoms, 45 k-points): 20 s on 4 vCPUs (Intel Xeon).", "r²SCAN single point with band energies, 3 runs (72 atoms, cell with vacuum): from 86 s (16 k-points, bands at 20 k-points) to 1.8 min (9 k-points, bands at 17 k-points) on 16 vCPUs (Intel Xeon), summing to 5.0 min.", "r²SCAN single point with band energies, 2 runs (24 atoms, bands at 1 k-point): 13 s (18 k-points) and 20 s (45 k-points) on 4 vCPUs (Intel Xeon).", "HSE06 single point with band energies (24 atoms, 45 k-points, bands at 4 k-points): 3.7 min on 16 vCPUs (Intel Xeon).", "HSE06 single point, 3 runs (48 atoms, cell with vacuum): from 3.9 min (4 k-points) to 17 min (9 k-points) on 16 vCPUs, summing to 36 min.", "Together these used 20 vCPU-hours.", "These runs were for 3 cuts of its faces together."]}}